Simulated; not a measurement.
{"formula": "CaCo2O4", "space_group": "Pnma", "property": "point defect", "of": {"defect": "N on O's site", "site": ["O", "4c", 0.0804, 0.25, 0.5719]}, "method": {"name": "HSE06 supercell at one k-point, with the atoms held where r²SCAN left them after a search in PBEsol, and corrected for its size", "program": "VASP 6.6.1, with our DFT code for the band gap and the permittivities, and pydefect 0.10.1 for the correction"}, "notes": ["This method has missed carriers that trap themselves on low-spin Co in its oxides, so it may miss one on Co here, and a level near a band edge may in truth be deeper.", "Only the nearest neighbours are listed, so longer bonds may be left out. The host's Co may turn high-spin beside a defect, which wasn't sought, so lower states may have been missed.", "HSE06 may make the gap of a non-magnetic compound of Co far too wide, as it does pyrite's by over 1 eV, so levels may lie nearer one edge or both than is given.", "The remaining notes are on the crystal's structure and ground state.", "A real form can lie above another if it is made at high pressure or temperature. DFT can also misrank two forms, as r²SCAN puts rutile above anatase, and hcp Co above bcc.", "The gap in r²SCAN is typically 20 to 30% too narrow, by our tests."], "caution": "Some of these results are doubtful; see the notes after them.", "structure": {"cell": {"a": 8.763, "b": 2.899, "c": 10.244}, "sites": [["Ca", "4c", 0.2385, 0.25, 0.1638], ["Co", "4c", 0.056, 0.25, 0.3883], ["Co", "4c", 0.0844, 0.25, 0.9024], ["O", "4c", 0.0804, 0.25, 0.5719], ["O", "4c", 0.3026, 0.25, 0.8453], ["O", "4c", 0.3862, 0.25, 0.5235], ["O", "4c", 0.4681, 0.25, 0.288]], "relaxed_in": "r²SCAN", "starting_structure": "a calculated one from the Materials Project"}, "values": {"host_band_gap_eV": 3.56, "stable_charges": [0, -1], "transition_levels": [{"charges": "0/-1", "above_valence_band_eV": 1.7, "below_conduction_band_eV": 1.86}]}, "ground_state": {"method": "r²SCAN", "program": "our DFT code", "energy_above_hull_meV_per_atom": 34, "magnetic_order": "none"}, "notes_on_the_results": {"notes": ["Charges from +1 to −1 were calculated, in a supercell of 112 atoms whose images lie 10.5 Å apart. There, at one mean-value k-point, away from Γ, VASP relaxed ten defect structures with PBEsol, and then, with r²SCAN, the best at each charge that the defect held. A relaxation stops, often at its first step in the second functional, once it is predicted to gain under 4 meV more in the first or 8 meV in the second, and that gain is counted. One that runs out of steps may have up to 50 meV left. The size correction (after Kumagai and Oba) uses a static permittivity of 11.4 to 11.6 by axis. Of three sites it is on the one that is lowest at a charge of −1, by 0.09 and 0.21 eV in PBEsol. Its other charges were started only there, and on another site its levels may differ. Of the four sites that O has, only three were calculated.", "VASP then ran HSE06 on four of the defect's structures and on the perfect cell, with the atoms held. Those are the states that were stable in r²SCAN or might become so, and the hybrid hasn't tested any other charge. The valence-band top is the perfect cell's highest level, moved by r²SCAN's step from its k-point to the true top, and the gap of 3.6 eV is HSE06's by our DFT code.", "As the Fermi level rises through the gap, the defect's charge goes from 0 to −1. (0/−1) lies 1.70 eV above the valence-band top and 1.86 eV below the conduction-band bottom. No positive state was found to be stable in the gap (though the crossing (+1/0) lies only 0.07 eV inside the valence band).", "Counting from the valence-band top, the study from r²SCAN's energies, in the same gap, has (+1/0) at 1.30 eV; (0/−1) at 2.13 eV. Not all of that study's levels are settled.", "At a charge of −1, it has 3 Co at 1.85 to 1.87 Å and 2 Ca at 2.35 Å, where O had 3 Co at 1.89 to 1.92 Å and 2 Ca at 2.35 Å. At a charge of 0, with one unpaired electron and 64% of the atoms' spin on one N and one Co, it has 3 Co at 1.80 to 1.85 Å and 2 Ca at 2.47 Å, where O had 3 Co at 1.89 to 1.92 Å and 2 Ca at 2.35 Å.", "At a charge of +1, HSE06 leaves a force of 2.2 eV/Å, net of any in the perfect cell, on an atom of a localised state that misses being stable by 0.07 eV, so that state might gain up to some tenths of an eV by relaxing.", "The remaining notes are on the crystal's structure and ground state.", "The crystal lies 34 meV per atom above another structure of this formula, one from the Materials Project in space group Pmmn."], "on_the_method": {"known_error": "Only two deep acceptors' levels were checked, which were 0.06 and 0.13 eV deeper than measured."}}, "run_times": {"this_property": ["Our DFT code, r²SCAN single point (28 atoms, 40 k-points): 13 s on 4 vCPUs (AMD EPYC).", "Our DFT code, HSE06 single point with band energies (28 atoms, 81 k-points, bands at 4 k-points): 5.1 min on 16 vCPUs (AMD EPYC).", "Our DFT code, r²SCAN single point with band energies (28 atoms, 108 k-points, bands at 4 k-points): 30 s on 4 vCPUs (AMD EPYC).", "Our DFT code, r²SCAN DFPT Γ-point phonons, permittivity and Born charges with their ground state (28 atoms, 108 k-points, further k-points of its own for the field's response): 1.9 min on 16 vCPUs (AMD EPYC).", "pydefect, finite-size charge corrections, 18 runs: 2 to 4 s each on 4 vCPUs (AMD EPYC), summing to 52 s.", "Its runs, timed or not, include those on the perfect crystal, and the semilocal search for the defect's structures."]}}